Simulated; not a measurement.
{"property": "how strain changes a hop's barrier", "host": "3C-SiC", "formula": "SiC", "defect": "an interstitial Ta", "symbol": "Ta_i", "method": "Plane-wave PAW DFT, in a supercell of 256 sites with one k-point away from Γ, Gaussian smearing of 0.01 eV and no symmetry, at 0 K and without vibrations, dispersion or spin–orbit coupling. The starts are the lowest form and the highest saddle of the lowest path for long-range travel that a search with elastic bands had found in r²SCAN, without strain and with an older build. r²SCAN relaxed the atoms to 0.005 eV/Å without strain, and to 0.01 at each strain of the series. The saddle, to twice those forces, came from a minimum-mode search that tested its curvature and order once but not its ends, and was mostly followed by relaxations across that mode and our own Newton steps along it. HSE06 and PBEsol each moved the atoms again, without strain. Each method has its own lattice and elastic constants, and its cutoff's middle is 450 eV in r²SCAN, 390 eV in HSE06 and 390 eV in PBEsol. Each relaxed cell was searched for lower electronic states, with an open shell's net spin held. A strained one starts from the unstrained structure and magnetic order, so another form may come lower under strain. Dipoles come from the stress less the perfect supercell's, averaged over the defect's own symmetry. Charged formation energies have Kumagai and Oba's correction, with r²SCAN's static permittivity and its slope in the strain. Their dipoles take the band edge's own slope, in place of the program's estimated offset. A barrier is a plain difference of energies.", "known_error": "This kind missed its check against measurements. The main methods missed five measured migration volumes, all small, by 93% of their mean size on average. Only one was in a host with a gap, germanium, where r²SCAN has the right sign but over twice the size. No saddle's anisotropy was checked. A migration volume can depend on the supercell's size, mostly in oxides and Ge. In r²SCAN a larger supercell changed 13 of 77 migration volumes by over 10% and 0.5 Å³, with a median of 19% among those. Ten of them were among the 32 in oxides, and two among the five in Ge.", "definitions": "Strain and stress are positive in tension. The conventional cell's a lies along x and its b in the plane of x and y, and tensors are listed as xx, yy, zz, yz, xz and xy. The elastic dipole is minus the formation energy's slope in the strain, with the atoms' chemical potentials fixed. The relaxation volume is that energy's slope in the pressure, where 1 Å³ is 6.24 meV/GPa. It's the crystal's change of volume at a fixed number of sites. An atom's listed neighbours are only its nearest, and may leave out bonds that are over about a tenth longer. A charged defect's values depend on where its electrons go, and have the Fermi level tied to the valence band's top unless they name the conduction band. Where a strain splits either edge, dipoles and slopes take its mean. The barrier is the saddle's energy over the lowest form's, which needn't lie beside it, and leaves out the defect's formation. The migration dipole is the saddle's less the mean over the lowest form's orientations, and a positive migration volume means that pressure raises the barrier. Under biaxial strain the crystal is a film on the named plane with a free face, and under uniaxial stress a bar along the named direction with free sides, both by linear elasticity. Slopes are for the printed orientation under each equivalent plane or direction. The series takes at each sign the one that lowers the energy most, as if the defect could turn, and does so for the form and the saddle separately, so it gives the easiest copy of this hop, which needn't be enough for long-range travel. The barrier's slopes hold only while a strain splits the lowest form's orientations by less than kT.", "notes": ["In its lowest form the added Ta has taken a site of Si, and the atom between the sites is the Si that it ousted.", "This charge needn't be the stable one at a given Fermi level."], "host_crystal": {"space_group": "F-43m", "a_b_c_Å": {"r²SCAN": [4.357, 4.357, 4.357], "HSE06": [4.349, 4.349, 4.349], "PBEsol": [4.356, 4.356, 4.356]}, "volume_per_atom_Å3": {"r²SCAN": 10.34, "HSE06": 10.28, "PBEsol": 10.33}, "bulk_modulus_GPa": {"r²SCAN": 226, "HSE06": 232, "PBEsol": 221}, "elastic_constants_in_r²SCAN_GPa": {"C11": 413, "C12": 133, "C44": 260}, "band_gap_eV": {"r²SCAN": 1.72, "HSE06": 2.22, "PBEsol": 1.24}, "gap_under_pressure_meV_per_GPa": {"r²SCAN": -2.8, "HSE06": -2.6, "PBEsol": -4.0}}, "lowest_form": {"charge": 4, "net_spin_μB": 1, "structure_in_r²SCAN": {"point_group_within_0.04_Å": "mm2", "in_words": "One Ta has 2 C at 1.98 Å, 2 C at 2.19 Å and 1 Si at 2.46 Å, and lies 0.29 Å from a site of Si, which in the perfect crystal has 4 neighbours at a mean 1.89 Å. One Si lies between the sites, with 4 C at 1.83 to 1.86 Å, 5 Si at 2.39 to 2.40 Å and 1 Ta at 2.46 Å. The largest moments, in μB, are 0.52 on Ta.", "nearest_atoms_Å": ["Ta 0.00 -1.23 0.00", "Si 0.00 1.23 0.00", "C 1.05 2.29 -1.05", "C -1.05 2.29 1.05", "C -1.12 0.27 -1.12", "C 1.12 0.27 1.12", "C 1.23 -2.18 -1.23", "C -1.23 -2.18 1.23", "Si 0.00 3.62 0.00", "Si 0.01 1.26 2.40", "Si -0.01 1.26 -2.40", "Si 2.40 1.26 0.01", "Si -2.40 1.26 -0.01"]}, "Bader_charges_and_volumes_in_r²SCAN": "Ta +1.89 e and 12.3 Å³; Si +2.95 e and 3.3 Å³; the perfect host's C -2.89 e and 16.4 Å³; the perfect host's Si +2.89 e and 4.2 Å³", "elastic_dipole_eV": {"r²SCAN": [25.1, 24.5, 25.1, 0.0, -0.2, 0.0], "HSE06": [24.7, 24.1, 24.7, 0.0, -0.5, 0.0], "PBEsol": [24.3, 23.3, 24.3, 0.0, 0.4, 0.0]}, "relaxation_volume_Å3": {"r²SCAN": 17.6, "HSE06": 16.9, "PBEsol": 17.3}, "relaxation_volume_with_the_Fermi_level_at_the_conduction_band_Å3": {"r²SCAN": 15.8, "HSE06": 15.3, "PBEsol": 14.8}}, "saddle": {"charge": 4, "net_spin_μB": 1, "structure_in_r²SCAN": {"point_group_within_0.04_Å": "1", "in_words": "One Ta lies between the sites, with 1 C at 1.91 Å, 2 C at 2.09 to 2.19 Å, 4 Si at 2.35 to 2.52 Å and 2 C at 2.47 to 2.48 Å. One Si lies between the sites, with 2 C at 1.74 to 1.84 Å, 2 Si at 2.32 to 2.39 Å and 1 Ta at 2.38 Å. A site of Si, which in the perfect crystal has 4 neighbours at a mean 1.89 Å, is empty, with 4 C at 1.99 to 2.17 Å from its middle. The host's other largest moves are Si by 0.37 Å. The largest moments, in μB, are 0.42 on Ta and 0.10 on Si.", "nearest_atoms_Å": ["Si -1.06 0.56 0.03", "Ta 0.95 -0.68 0.24", "C -1.17 1.39 -1.50", "C -1.10 -1.05 0.93", "C 1.33 -1.10 -1.58", "C 1.22 1.28 0.91", "Si -2.17 2.56 -0.35", "Si 2.55 -2.31 -0.32", "Si -2.15 0.11 2.11", "C 3.34 -0.95 0.80", "C 1.19 -3.09 0.79", "Si 2.39 0.19 2.08", "Si 0.07 -2.17 2.08"]}, "Bader_charges_and_volumes_in_r²SCAN": "Ta +1.71 e and 11.3 Å³; Si +2.37 e and 6.0 Å³", "elastic_dipole_eV": {"r²SCAN": [22.6, 28.4, 30.8, 1.8, -1.1, -3.9], "HSE06": [21.0, 27.8, 30.1, 1.7, -1.6, -3.7], "PBEsol": [21.4, 27.1, 29.2, 1.4, -1.5, -3.3]}, "relaxation_volume_Å3": {"r²SCAN": 19.3, "HSE06": 18.1, "PBEsol": 18.7}, "relaxation_volume_with_the_Fermi_level_at_the_conduction_band_Å3": {"r²SCAN": 17.5, "HSE06": 16.5, "PBEsol": 16.2}}, "hop": {"largest_moves_between_its_ends": "Si by (-1.7, -0.4, -0.1) Å and Ta by (-0.9, 1.1, -0.5) Å", "barrier_eV": {"r²SCAN": 2.35, "HSE06": 2.4, "PBEsol": 2.08}, "migration_dipole_eV": {"r²SCAN": [-2.3, 3.6, 5.9, 1.8, -1.1, -3.9], "HSE06": [-3.4, 3.3, 5.6, 1.7, -1.6, -3.7], "PBEsol": [-2.5, 3.2, 5.3, 1.4, -1.5, -3.3]}, "migration_volume_Å3": {"r²SCAN": 1.7, "HSE06": 1.3, "PBEsol": 1.4}, "slopes_of_the_barrier": {"meV_per_%_of_biaxial_strain": {"(0 0 1)": {"r²SCAN": 25, "HSE06": 39, "PBEsol": 30}, "(0 1 0)": {"r²SCAN": -13, "HSE06": 0, "PBEsol": -5}, "(1 0 0)": {"r²SCAN": -109, "HSE06": -112, "PBEsol": -103}}, "meV_per_%_of_strain_under_uniaxial_stress": {"[1 1 0]": {"r²SCAN": 50, "HSE06": 56, "PBEsol": 47}, "[1 -1 0]": {"r²SCAN": -24, "HSE06": -15, "PBEsol": -15}, "[1 0 -1]": {"r²SCAN": -18, "HSE06": -16, "PBEsol": -16}, "[0 1 1]": {"r²SCAN": -74, "HSE06": -75, "PBEsol": -67}, "[0 1 -1]": {"r²SCAN": -41, "HSE06": -44, "PBEsol": -41}, "[1 0 1]": {"r²SCAN": 4, "HSE06": 15, "PBEsol": 12}}}, "classical_rates_with_an_assumed_prefactor_of_1e13_per_s": {"at_400_°C": {"log10_of_hops_per_s": {"r²SCAN": -4.6, "HSE06": -5.0, "PBEsol": -2.6}, "factor_at_1_GPa_of_pressure": {"r²SCAN": 0.83, "HSE06": 0.87, "PBEsol": 0.86}, "range_of_the_methods_in_decades": 2.4}, "at_1000_°C": {"log10_of_hops_per_s": {"r²SCAN": 3.7, "HSE06": 3.5, "PBEsol": 4.8}, "factor_at_1_GPa_of_pressure": {"r²SCAN": 0.91, "HSE06": 0.93, "PBEsol": 0.92}, "range_of_the_methods_in_decades": 1.3}}}, "agreement_of_the_methods": "Each of the defect's volumes and slopes has 3 methods. Of the 14 that aren't close to zero, they agree on every sign, and their range is a median 11% of the largest size.", "series_in_r²SCAN": {"hydrostatic_pressure": {"volume_change_%": [-1.5, 0.0, 1.5], "pressure_GPa": [3.5, 0.0, -3.29], "lowest_form": {"mean_distance_from_Ta_to_its_4_nearest_C_Å": [2.075, 2.082, 2.088]}, "saddle": {"mean_distance_from_Ta_to_its_2_nearest_C_Å": [1.996, 2.003, 2.009]}, "barrier_eV": [2.385, 2.35, 2.314]}, "biaxial_strain_on_(0 0 1)_unless_another_is_named": {"strain_%": [-2.0, -1.0, 0.0, 1.0, 2.0], "stress_GPa": [-9.86, -4.76, 0.0, 4.44, 8.59], "volume_change_per_unit_strain": 1.35, "lowest_form": {"plane": ["(0 0 1)", "(0 0 1)", null, "(0 1 0)", "(0 1 0)"], "mean_distance_from_Ta_to_its_4_nearest_C_Å": [2.07, 2.076, 2.082, 2.087, 2.093]}, "saddle": {"plane": ["(0 0 1)", "(0 0 1)", null, "(1 0 0)", "(1 0 0)"], "mean_distance_from_Ta_to_its_2_nearest_C_Å": [1.994, 1.998, 2.003, 2.013, 2.024]}, "barrier_eV": [2.28, 2.321, 2.35, 2.245, 2.134]}, "uniaxial_stress_along_[1 1 0]_unless_another_is_named": {"strain_%": [-1.0, 0.0, 1.0], "stress_GPa": [-5.02, 0.0, 4.75], "volume_change_per_unit_strain": 0.72, "lowest_form": {"direction": ["[1 1 0]", null, "[1 0 -1]"], "mean_distance_from_Ta_to_its_4_nearest_C_Å": [2.079, 2.082, 2.086]}, "saddle": {"direction": ["[1 1 0]", null, "[0 1 1]"], "mean_distance_from_Ta_to_its_2_nearest_C_Å": [1.996, 2.003, 2.012]}, "barrier_eV": [2.303, 2.35, 2.281]}}, "run_times": ["r²SCAN relaxation and search for lower states of the perfect supercell, in the DFT code (256 atoms): 128 s on 8 vCPUs (AMD EPYC).", "r²SCAN relaxation and search for lower states, in the DFT code (257 atoms): 811 s on 8 vCPUs (Intel Xeon).", "r²SCAN relaxations and searches for lower states under strain of the perfect supercell, in the DFT code, 7 runs (256 atoms): 185 to 572 s each on 8 vCPUs (AMD EPYC).", "r²SCAN relaxations and searches for lower states under strain, in the DFT code (257 atoms): 1,742 s on 8 vCPUs (AMD EPYC).", "r²SCAN saddle search and search for lower states, in the DFT code (257 atoms): 1,778 s on 8 vCPUs (AMD EPYC).", "r²SCAN saddle searches and searches for lower states under strain, in the DFT code (257 atoms): 2,333 s on 8 vCPUs (AMD EPYC 9755).", "HSE06 relaxation and search for lower states of the perfect supercell, in the DFT code (256 atoms): 32 s on one H200.", "HSE06 relaxation and search for lower states, in the DFT code (257 atoms): 29 s on one H100.", "HSE06 saddle search and search for lower states, in the DFT code (257 atoms): 28 s on one H100.", "PBEsol relaxation and search for lower states of the perfect supercell, in the DFT code (256 atoms): 73 s on 8 vCPUs (AMD EPYC).", "PBEsol relaxation and search for lower states, in the DFT code (257 atoms): 116 s on 8 vCPUs (AMD EPYC).", "PBEsol saddle search and search for lower states, in the DFT code (257 atoms): 151 s on 8 vCPUs (AMD EPYC)."]}